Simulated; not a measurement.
{"formula": "AsS2", "space_group": "C2/m", "property": "one free layer's structure and bands, and the energy to peel it off the crystal", "method": {"name": "r²SCAN+rVV10, with HSE06 for the gap that is marked so", "program": "dft", "known_error": "In our tests its exfoliation energies lay within the wide scatter of measurements for three crystals and 35% under the one measurement for a fourth, the gaps of 11 monolayers were on average a fifth narrower than tunnelling spectra give on a substrate (which itself narrows them), and the ionisation energies of three dichalcogenides were within 0.15 eV of the usual values on a substrate, so that with the narrow gaps their affinities came out 0.4 to 0.6 eV too large, while wide-gap BN's ionisation energy was 1.5 eV too small. Those tests were all without HSE06."}, "notes": ["Here k is in the reciprocal vectors of the layer's cell.", "The layer's values leave out spin–orbit coupling.", "The shortest contact between the crystal's layers is S–S.", "The layer was relaxed with about 14 Å of vacuum between its images, keeping its symmetry, and wasn't tested for distortions or unstable vibrations. Its cell is converged to about 0.3% by its stress, with any steps made between relaxations in fixed cells.", "The space group and the ground state are the bulk crystal's, as are the sizes of the errors in the later notes, though their warnings about the method hold for the layer too.", "The remaining notes are on the crystal's structure and ground state.", "The gap in r²SCAN+rVV10 is typically 20 to 30% too narrow, by our tests."], "caution": "Some of these results are doubtful; see the notes after them.", "structure": {"free_layer": {"layer_group_in_its_standard_setting": "c2/m11", "cell": {"a": 3.689, "b": 7.364, "gamma": 104.51}, "columns": ["element", "x", "y", "height_Å"], "atoms": [["As", 0.3497, 0.6994, -0.385], ["As", 0.6503, 0.3006, 0.385], ["S", 0.7416, 0.4833, -1.418], ["S", 0.051, 0.102, -0.739], ["S", 0.949, 0.898, 0.739], ["S", 0.2584, 0.5167, 1.418]], "relaxed_in": "r²SCAN+rVV10"}, "bulk_crystal": {"cell": {"a": 14.67, "b": 3.686, "c": 11.421, "beta": 123.25}, "sites": [["As", "4i", 0.1286, 0, 0.4382], ["As", "4i", 0.1812, 0, 0.0598], ["S", "4i", 0.1718, 0, 0.8567], ["S", "4i", 0.2917, 0, 0.643], ["S", "4i", 0.4161, 0, 0.4415], ["S", "4i", 0.4691, 0, 0.0624]], "relaxed_in": "r²SCAN+rVV10", "starting_structure": "a guess, made by putting other elements into another crystal's structure, and relaxing or resizing it with learned potentials"}}, "values": {"exfoliation_energy_meV_per_Å2": 19.7, "exfoliation_energy_meV_per_atom": 89, "exfoliation_energy_without_relaxing_the_layer_meV_per_Å2": 23.7, "layer_band_gap_eV": 1.39, "layer_gap_is_direct": false, "layer_least_direct_gap_eV": 2.09, "layer_valence_top_at": "a point near k = (0.19, 0.4)", "layer_conduction_bottom_at": "k = (0, 0.5)", "layer_band_gap_hse06_eV": 1.86, "layer_ionisation_energy_eV": 5.55, "layer_electron_affinity_eV": 4.16, "layer_magnetic_order": "none", "layer_thickness_between_outermost_nuclei_Å": 2.84, "layer_strain_when_freed_percent": {"least": -2.8, "greatest": 0.1}, "layer_spacing_in_the_crystal_Å": 4.78, "shortest_contact_between_layers_Å": 3.27}, "ground_state": {"method": "r²SCAN+rVV10", "program": "dft", "energy_above_hull_meV_per_atom": 59, "magnetic_order": "none"}, "notes_on_the_results": {"notes": ["Where the edges lie is less sure than the gap, since other valleys may come close.", "In HSE06, by the DFT code, at the same positions and without spin–orbit coupling, the layer's gap is 1.86 eV, indirect by 0.75 eV. The crystal's gap in HSE06 is 1.65 eV.", "The remaining notes are on the crystal's structure and ground state.", "Another structure of this formula, one from OQMD in space group C2, lies 44 meV per atom below the crystal.", "Another structure of this formula, one from the Materials Project in space group P2_1, whose strongest bonds, judged by their lengths, form chains, lies 41 meV per atom below the crystal."]}, "run_times": {"this_property": ["r²SCAN+rVV10 single point, 9 runs: from 9 s (6 atoms, 18 k-points, cell with vacuum) to 24 s (12 atoms, 54 k-points) on 4 vCPUs (AMD EPYC), summing to 2.4 min.", "r²SCAN+rVV10 relaxation in a fixed cell, 8 runs (6 atoms, 18 k-points, cell with vacuum): from 14 s (6 steps) to 20 s (7 steps) on 4 vCPUs (AMD EPYC), summing to 2.2 min.", "r²SCAN+rVV10 relaxation in a fixed cell, 3 runs (6 atoms, 18 k-points, cell with vacuum): from 7 s (6 steps) to 11 s (5 steps) on 16 vCPUs (AMD EPYC), summing to 28 s.", "r²SCAN+rVV10 single point with band energies (6 atoms, 18 k-points, bands at 62 k-points, cell with vacuum): 11 s on 16 vCPUs (AMD EPYC).", "r²SCAN+rVV10 single point with band energies, 2 runs (6 atoms, 18 k-points, cell with vacuum): 16 s (bands at 15 k-points) and 22 s (bands at 35 k-points) on 4 vCPUs (AMD EPYC).", "HSE06 single point with band energies (6 atoms, 40 k-points, bands at 2 k-points, cell with vacuum): 20 s on 32 vCPUs (AMD EPYC).", "HSE06 single point with band energies (12 atoms, 81 k-points, bands at 8 k-points): 41 s on 16 vCPUs (AMD EPYC).", "Together these used 53 vCPU-minutes."]}}